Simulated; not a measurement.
{"formula": "WOCl4", "space_group": "I4", "property": "relaxed structure and ground state", "method": {"name": "vdW-DF3-opt2", "program": "VASP 6.6.1", "in_general": "The crystal is relaxed with density functional theory in VASP, a plane-wave PAW code, using vdW-DF3-opt2, a nonlocal van der Waals functional, with spin. DFT starts from a learned potential's guess (PET-MAD or PET-OMat) where that lies near the starting structure, and from the starting structure too where the guess goes far. A few collinear magnetic orders are tried wherever a moment survives, and the relaxation keeps the starting symmetry unless such an order lowers it. All this is at 0 K, for perfectly ordered crystals, without zero-point energy, spin–orbit coupling or a Hubbard U. VASP gives the energies, forces and stresses, and our own optimiser moves the atoms and the cell, with the stress corrected for the finite cutoff."}, "values": {"volume_Å3_per_atom": 22.82, "density_g_per_cm3": 4.14, "formation_energy_eV_per_atom": -1.391, "band_gap_eV": 1.82, "least_direct_gap_eV": 1.9, "magnetic_order": "none"}, "structure": {"cell": {"a": 8.397, "c": 3.883}, "sites": [["W", "2a", 0, 0, 0], ["O", "2a", 0, 0, 0.4527], ["Cl", "8c", 0.0719, 0.7374, 0.9325]], "relaxed_in": "vdW-DF3-opt2", "starting_structure": "a measured one from the Crystallography Open Database", "before_relaxation": {"space_group": "I4", "cell": {"a": 8.48, "c": 3.995}, "sites": [["W", "2a", 0, 0, 0], ["O", "2a", 0, 0, 0.455], ["Cl", "8c", 0.0669, 0.7416, 0.9211]]}}, "measured": ["Measured at an unlisted temperature: a = 8.480 Å and c = 3.995 Å (Hess and Hartung, Zeitschrift für anorganische und allgemeine Chemie 344, 157, 1966; COD 1537407). The relaxed volume is 4.7% smaller. In the measured cell, the relaxed fractional coordinates put every atom within 0.06 Å of its measured place."], "notes_on_the_results": {"notes": ["Relaxed WOCl₄: space group I4, 6 atoms in the primitive cell, 22.82 Å³ per atom, 4.14 g/cm³", "Neighbours: W has 2 O at 1.76 and 2.13 Å and 4 Cl at 2.30 Å [WO₂Cl₄ octahedron, uneven bonds, angles 83 to 97°]. O has 2 W at 1.76 and 2.13 Å (180° apart). Cl has 1 W at 2.30 Å. The shortest W–W distance is 3.88 Å.", "The strongest bonds, judged by their lengths, form chains, and the shortest contact between those is Cl–Cl at 3.53 Å.", "Formation energy: −1.391 eV per atom, from bcc W (space group Im-3m), O₂ molecules and Cl₂ molecules.", "Magnetism: no moments survive from a start with parallel spins.", "Band gap (vdW-DF3-opt2): 1.82 eV, indirect, from a point near k = (0.01, 0.66, 0.01) to Γ. The least direct gap is 1.90 eV, at Γ. Here k is in the reciprocal axes of the conventional cell."]}, "run_times": {"this_calculation": ["VASP, vdW-DF3-opt2 single point (6 atoms, 45 k-points, spin-polarised, light settings): 36 s on 16 vCPUs (Intel Xeon).", "The learned potential PET-OMat, finite-difference Hessian to precondition DFT's relaxation, 2 runs (6 atoms): 10 to 11 s each on 4 vCPUs (AMD EPYC).", "VASP, vdW-DF3-opt2 relaxation, 2 runs (6 atoms): 1.7 min (160 k-points, 4 steps) and 2.5 min (45 k-points, 7 steps) on 16 vCPUs.", "VASP, vdW-DF3-opt2 single point with band energies (6 atoms, 81 k-points, bands at 113 k-points): 45 s on 16 vCPUs (AMD EPYC).", "Together these used 89 vCPU-minutes."]}}